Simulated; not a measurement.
{"film": "CoAl", "face": "CoAl(110)", "precursor": "CoCp2", "co_reactants": ["AlH(CH3)2"], "abbreviations": {"CpH": "cyclopentadiene, C5H6", "Cp": "cyclopentadienyl, C5H5"}, "about": "A calculated cycle of thermal atomic layer deposition (ALD), in growth on one face of the film itself, so it says nothing of nucleation on another material. Its values are calculated, and use a measurement only where they say so. The precursor and the process may never have been tried, and volatility wasn't calculated. * marks an adsorbed species, (g) a gas and (s) a solid. Formulas show which atoms are joined, and no multiple bonds.", "caveat": "In rev-vdW-DF2's tests of this slab with Cl, CO and an adatom, a finer k-mesh than the energies' moved an energy of adsorption by up to 0.02 eV (0.8%), a wider cell (where the site was the same) by 0.006 eV (0.3%), and more held layers by 0.04 eV (1.9%), where the percentages are of those energies' mean size. The clean slab has no moment in rev-vdW-DF2, but r²SCAN+rVV10 has a magnetic state that is 41 meV an atom lower, which isn't used.", "series": ["Thermal ALD on CoAl(110) with AlH(CH3)2, in which the metal's precursor changes", "Thermal ALD on CoAl(110) from CoCp2, in which the co-reactant changes", "Thermal ALD from CoCp2 and AlH(CH3)2, in which the film or its face changes"], "conditions": "CoCp2 at 10 Pa for 2 s, then AlH(CH3)2 at 100 Pa for 10 s, each followed by 5 s in vacuum. Single AlH(CH3)2 units are in equilibrium with larger molecules, which are taken to land as such units with no barrier.", "method": {"slab": "The slab was cut from the crystal at rev-vdW-DF2's lattice (a = 2.839 Å), and is 6.2 Å thick, with its lowest 50% of atoms held and Al and Co outermost. It's the face that NiAl and RhAl have lowest in rev-vdW-DF2, and its surface energy is 5% above that of CoAl's own lowest, (210), at the middle of the film's range of chemical potentials.", "dft": "Plane-wave PAW DFT in our DFT code. Each adsorbed fragment and each step was calculated alone on a slab about 11 to 14 Å wide. Learned potentials proposed poses and paths, and rev-vdW-DF2 gave the structures and the adsorbates' harmonic vibrations. r²SCAN+rVV10, optB88-vdW and RPBE are single points on those. optB88-vdW is close kin to rev-vdW-DF2, so their agreement shows little. RPBE has no dispersion, and can leave a molecule unbound on those structures, which acts as a false barrier to its landing, so its kinetics means little for bulky precursors. r²SCAN+rVV10 would make this slab a magnet, so for states with a moment it ran without spin, and rev-vdW-DF2's change with spin was added. ", "network": "The steps were listed by rule: the loss of each ligand, the scissions of small fragments, chosen transfers of H and of ligands, and the ways to volatile products. A step outside that list may be faster. A metal complex or silane that any of our cycles doses is taken only in the pose in which it lands, even where a step makes it on the face. Some have a form that is lower by 0.2 to about 2 eV, so such a step can be far too slow. A larger ligand breaks down only by the one or two routes that a rough search with the learned potential PET-MAD found easiest, and takes H in one order. That choice matters: for one Ru precursor, adding other cycles' carbon fragments cut the growth 7 to 600 times, and the precursor's own deposition thousands of times. The co-reactant by itself runs on all this cycle's steps, which depend on the precursor's ligands, so its own deposit, and whether growth counts as self-limited, can differ greatly between cycles on one face.", "rates": "Harmonic transition-state theory, on the adsorbates' own modes less a saddle's lowest, with those under 50 cm⁻¹ raised to that, and ideal gases with their full entropy. There's no tunnelling, and equivalent paths count once. Diffusion and a molecule's landing in its adsorbed state are assumed to have no barrier. An atom joins or leaves a solid, with no barrier, as a bare adatom. On a flat face a lone one usually lies well above the solid, so the last ligand may leave more easily at a real step or island. A metal atom can also do so with one of the face's O, as at a kink, and in a further run with one halogen. Either can give etching, which may or may not be real. Where DFT's layers of a compound film's own elements, or of Al or Zn, gather into islands, atoms also pass straight between those and the solids, which can speed etching as well as growth, though a step's values are a lone adatom's. Other atoms first have to leave theirs.", "simulation": "Our own mean-field rate equations, with 15 sites a nm² and nothing fitted to measurements, ran from the clean face for up to 100 cycles. Residues can go on building up for thousands, so even a growth that isn't marked as still changing may later fall, or stop. By-products never return, one with a metal, Si or B but no C or H leaves no faster than its vapour pressure in that functional allows (where it isn't also a reactant, and the calculated solids and 100 Pa of O2 can make it up; RPBE's is often many powers of ten above the others', and can give false etching), and the face keeps its structure. In a cycle, residues stay on top and block the face, and a solid that their chemical potentials favour is only noted. The precursor was also run by itself, on the steps that all its cycles on this face share, and once more with its metal's carbides, nitrides, oxides and phosphides free to grow and one atomic layer of the film within reach. Any carbon of its own can also become graphite, with no barrier, in a third such run, and in no other. In those three its own O, and its N except on a nitride, are crowded as its other fragments are. No other solid has a surface of its own, so the model can miss the growth of an oxide that ends a real window. The cycles ended sooner only where they repeated exactly, or were very slow to integrate. Any others are marked as still changing if their deposit varied by over 5% plus 0.005 atoms a nm² in the last 30, unless they swing. A swing's mean can depend on the time steps. The metal and each calculated compound of the film's two elements can grow, with no barrier to nucleation or to mixing, though a bare metal atom reaches a compound only through its pure solid, and one atomic layer of the earlier film can react in each cycle, or in the whole of a reactant's run by itself. Many windows rest on that depth. Bare foreign adatoms that are under 1e-20 a site name no solid, unless the face also holds islands of them, or bare carbon chains.", "crowding": "A fragment's binding weakens as in DFT's layers of it, or of one with the same two or more atoms other than H, and steeply beyond the densest, which a small cell can make too sharp for a large ligand. Any other, and NH3, is raised by the layer's spreading pressure times its van der Waals footprint, and if it's volatile by at most its binding. Any attraction in DFT's layers is left out, unless single atoms gather into islands. A gas with a calculated vapour pressure counts as volatile above 1e-4 Pa, a sharp switch that can itself start or stop the growth. Only this cycle's own layers lend their curves, so another cycle on this face may crowd the same fragment differently. A molecule that may lie on top of the layer takes almost no room, so one that evaporates slowly can pile up past a layer. A metal complex's saddle is raised as its reactants are, and any other by the mean of its two sides. There are no hydrogen bonds between unlike species, so NH3 and H2O are hindered too much. In 5678 of our rev-vdW-DF2 calculations of a fragment or a saddle in a layer of another, made after this rule was chosen, the mean rise was 0.52 eV, and 0.80 eV by this rule, whose mean error was 0.50 eV (77% of the rises' mean size). 40% of those layers were of O, CO, Cl or F, and 75% on pure metals. A full layer can jam, since a step's products need their whole size in it, which can give a false lack of growth. Growth can be very sensitive to those sizes: making one residue 7% smaller cut one cycle's a hundredfold, and giving fragments that differ only in H their own sizes, in place of one, moved some onsets by over 200 K, in several functionals alike. The model also assumes that H crowds only H, that bare metal atoms crowd only each other, that a co-reactant's own O, N, halogen, Si, B, Al or Zn species crowd only each other (but for O beside a halide or oxide precursor), and that all the rest crowd each other. In DFT's layers those groups do crowd each other. The assumption stands in for a real layer's defects and for reactions on top of it, so the groups' amounts can add up to more than a real face holds. One further run has a single group. Where a layer was calculated in two cells, and its lone fragment binds more strongly in the wider one than in the narrower, that gain is left out, as is any smaller repulsion."}, "checks_against_measurements": ["This model missed our pass mark against published processes (70% of each outcome right, and temperatures within 50 K, better than guessing their median and 75% in order). So did an earlier version, whose cases guided its changes. It ran at its own doses, on flat faces, and is fitted to no case, but wasn't built blind to any. Growth counted, self-limited or not, at any temperature that the paper tried, unless one foreign solid stayed favoured. The figures are rev-vdW-DF2's. Its new cases are too few for a pass. Of 6 processes that grew the metal, it grew it in 3, but all of those are just old cases with one more dose. In 6 that grew an oxide or a nitride, it grew no metal, but nothing else either. For 7 precursors, its temperatures of decomposition were a mean 219 K from the published ones (42% of the absolute temperature; +162 K with its sign), or 120 K (23%; +40 K) if their carbon can become graphite, against 85 K for guessing their median. Many of the published ones are only upper bounds, and one is disputed. On the old cases, which are no test of the changes, it grew the metal in 19 of the 24 that did (RPBE in 4, and rev-vdW-DF2 in 2 if every adsorbate crowds every other), and wrongly in 3 of the 11 that didn't. It was off by 78 K (16%; +58 K) in 18 lowest reported temperatures of growth, against 47 K for guessing, and by 267 K (50%; +255 K) in 8 of decomposition, or 126 K (24%; +37 K) with graphite, against 86 K. Temperatures outside 50 to 650 °C count as those ends, and without graphite 9 of the 15 precursors didn't decompose below 650 °C. Most of the processes that grew the metal burn the ligands of Ru, Rh or Ir, and none confirms the model's growth from a chloride, or of a silicide or an aluminide.", "Against the tabulated enthalpies of 26 whole reactions of 12 precursors (halides, carbonyls and RuO₄), for each molecule of precursor, the mean absolute error was 1.57 eV (47% of the mean size) in rev-vdW-DF2, 1.59 (47%) in r²SCAN+rVV10, 1.94 (57%) in optB88-vdW and 1.76 (52%) in RPBE. Every one was too far uphill in every method, so the methods' spread doesn't show this error. VASP repeated three of them in all but RPBE, and was a further 0.05 to 0.36 eV uphill (2% to 13% of the error). In rev-vdW-DF2, 93 differences between them of over 0.3 eV (5.1 on average) were 15% off, and 95% had the right sign. So rev-vdW-DF2 missed our pass mark (0.5 eV and 15%). For 3 that burn two precursors' ligands, the mean absolute error was 5.53 eV (8.9% of the mean size) in rev-vdW-DF2, 4.46 (7.1%) in r²SCAN+rVV10, 5.67 (9.1%) in optB88-vdW and 4.88 (7.8%) in RPBE. So rev-vdW-DF2 missed our pass mark (the same).", "Against 15 barriers of small molecules on Ru, Rh, Ir and NiAl, derived from measurements (three are those of functionals that match molecular beams, one of them RPBE), the mean absolute error was 0.41 eV (46% of the mean size) in rev-vdW-DF2, 0.50 (55%) in r²SCAN+rVV10, 0.35 (39%) in optB88-vdW and 0.16 (18%) in RPBE. On average rev-vdW-DF2 put the 7 from the gas 0.56 eV (77%) too low, the 5 splittings on the surface 0.29 eV (31%) too low and the 3 recombinations 0.28 eV (22%) too high. In rev-vdW-DF2, 29 differences between them of over 0.2 eV (0.87 on average) were 58% off, and 86% had the right sign. So rev-vdW-DF2 missed our pass mark (0.2 eV and 25%, with differences under 50% off and 85% right in sign). RPBE met it. Trends between faces are barely tested. No measured case had a halogen, a precursor or a large ligand, or was on Mo or a silicide.", "Against 9 binding energies of H, O and small molecules on Ru, Rh and Ir, derived from measurements, the mean absolute error was 0.33 eV (29% of the mean size) in rev-vdW-DF2, 0.49 (43%) in r²SCAN+rVV10, 0.33 (29%) in optB88-vdW and 0.29 (25%) in RPBE. In rev-vdW-DF2, all of them were too strong. RPBE's error is mostly that of NH₃ and two alkanes, which it binds too weakly or not at all. In rev-vdW-DF2, 7 differences between them of over 0.2 eV (0.61 on average) were 25% off, and 100% had the right sign. So rev-vdW-DF2 missed our pass mark (0.2 eV and 25%, with differences under 50% off and 85% right in sign). Trends between faces are barely tested. No measured case had a halogen, a precursor or a large ligand, or was on Mo or a compound."], "this_network": {"fragments": 60, "steps": {"with a saddle": 75, "with no saddle on their lowest proposed path": 4, "with an estimated top": 2}, "layers": 11}, "how_steps_are_given": "Each functional's list is the reaction energy and the barrier (electronic, in eV), and log10 of the rate constant per second at 200, 300 and 400 °C. All are for the bare face, and count from reactants that lie apart, so crowding changes them. A rate is the constant times each reactant's coverage, and a landing's is for one site at its dose's pressure. The bonds and the prefactor are rev-vdW-DF2's, and the prefactor goes with the electronic barrier at 300 °C. The lists of fastest steps rank only scissions, chosen transfers and desorption, and not additions or most other reverse steps, which may be faster.", "cycle": {"simulation": "rev-vdW-DF2's at 400 °C", "outcome": "no growth of CoAl, with solid C favoured", "route": "A closed route for one unit of film, which doesn't run at any useful rate. It's pieced together from the commonest steps in any of that simulation's cycles, with a preference for taking up a co-reactant and for ordinary by-products.", "net": {"reaction": "CoCp2(g) + AlH(CH3)2(g) → CoAl(s) + 4 CH3CCH(g) + 1/2 H2(g)", "electronic energy, and free energy at 200, 300 and 400 °C with each gas at 1 bar, in eV": {"rev-vdW-DF2": [3.96, 1.95, 1.56, 1.17], "r²SCAN+rVV10": [4.41, 2.39, 2.0, 1.61], "optB88-vdW": [3.9, 1.88, 1.49, 1.1], "RPBE": [3.38, 1.37, 0.97, 0.59]}, "agreement": "The functionals agree on the sign at 300 °C, where they differ by up to 1.03 eV, or 68% of its mean size.", "by_other_methods": {"about": "Enthalpy at 298 K, partly from measurement. The gases and the solid's free atoms are in each method, in Gaussians, with rev-vdW-DF2's vibrations. The atoms condense by their elements' measured enthalpies of sublimation (CRC Handbook, 2000), and a compound forms from its elements in rev-vdW-DF2. It has no spin–orbit coupling, whose lowering of a heavy atom would put deposition further downhill. No rate or simulation uses it. Against the tabulated enthalpies of 12 reductions of gaseous halides and oxides by H₂, the mean absolute error was 0.46 eV (20% of the mean size) in ωB97M-V, 0.55 (23%) in ωB97M(2) and 0.35 (15%) in CCSD(T). So ωB97M-V missed our pass mark (0.5 eV and 15%). On the 26 reactions by which the slabs' methods were checked, the mean absolute error was 0.72 eV (21% of the mean size) in ωB97M-V, 0.85 (25%) in ωB97M(2) and 0.32 (9.4%) in CCSD(T). On the 3 that burn ligands, the mean absolute error was 1.68 eV (2.7% of the mean size) in ωB97M-V, 1.68 (2.7%) in ωB97M(2) and 0.32 (2.1%) in CCSD(T) (on the 1 that gave a value). No scored case had Rh or Ir. The double hybrid ωB97M(2) can break down on Ni and Co complexes: it gives 4.0 eV for Ni(CO)4 → Ni + 4 CO, over twice CCSD(T)'s 1.9. No scored case had Co.", "enthalpy_at_25_°C_eV": {"ωB97M-V": 3.2, "ωB97M(2)": 4.77}}}, "doses": [{"dose": "CoCp2", "sum": "1/7 Co2Al9(s) + CoCp2(g) + 4 CCHCHCC* → 9/7 CoAl(s) + 2 CCHCHCHC* + 2 CCHCC* + 4 CCC* + 1/2 H2(g) + 9 H*", "steps": [{"step": "CoCp2(g) → CoCp2*", "rev-vdW-DF2": [-1.34, 0.0, 3.8, 3.7, 3.7], "r²SCAN+rVV10": [-1.46, 0.0, 3.8, 3.7, 3.7], "optB88-vdW": [-1.2, 0.0, 3.8, 3.7, 3.7], "RPBE": [0.12, 0.12, -3.1, -2.8, -2.6]}, {"step": "CoCp2* → Co(cyclo[CCHCHCHCH])(Cp)* + H*", "rev-vdW-DF2": [-1.8, 0.08, 12.8, 13.0, 13.0], "r²SCAN+rVV10": [-1.74, 0.14, 12.2, 12.4, 12.6], "optB88-vdW": [-1.78, 0.09, 12.7, 12.9, 13.0], "RPBE": [-1.45, 0.1, 12.6, 12.8, 12.9], "bonds_at_the_saddle": "C–H 1.48 Å", "log10_prefactor": 13.7}, {"step": "Co(cyclo[CCHCHCHCH])(Cp)* → Co(Cp)* + cyclo[CCHCHCHCH]*", "rev-vdW-DF2": [0.49, 0.9, 4.0, 5.6, 6.8], "r²SCAN+rVV10": [0.59, 0.95, 3.4, 5.2, 6.4], "optB88-vdW": [0.41, 0.83, 4.7, 6.3, 7.3], "RPBE": [0.37, 0.97, 3.2, 5.0, 6.2], "bonds_at_the_saddle": "Co–C 2.82 Å", "log10_prefactor": 13.5}, {"step": "Co(Cp)* → Co(cyclo[CCHCHCHCH])* + H*", "rev-vdW-DF2": [0.32, 1.04, 2.7, 4.3, 5.5], "r²SCAN+rVV10": [0.18, 1.01, 3.0, 4.6, 5.7], "optB88-vdW": [0.46, 1.2, 0.9, 2.9, 4.3], "RPBE": [0.63, 1.37, -0.8, 1.5, 3.0], "bonds_at_the_saddle": "C–H 1.55 Å", "log10_prefactor": 13.5}, {"step": "Co(cyclo[CCHCHCHCH])* → Co* + cyclo[CCHCHCHCH]*", "rev-vdW-DF2": [0.59, 0.78, 5.4, 6.8, 7.7], "r²SCAN+rVV10": [1.8, 3.8, 5.2], "optB88-vdW": [0.52, 0.71, 6.2, 7.4, 8.3], "RPBE": [0.69, 0.83, 4.8, 6.3, 7.4], "bonds_at_the_saddle": "Co–C 2.81 Å", "log10_prefactor": 13.6}, {"step": "cyclo[CCHCHCHCH]* → cyclo[CCCHCHCH]* + H*", "times": "2", "rev-vdW-DF2": [-0.44, 0.43, 9.9, 10.5, 10.9], "r²SCAN+rVV10": [-0.65, 0.28, 11.4, 11.8, 12.0], "optB88-vdW": [-0.42, 0.46, 9.5, 10.2, 10.7], "RPBE": [-0.54, 0.31, 11.1, 11.5, 11.8], "bonds_at_the_saddle": "C–H 1.50 Å", "log10_prefactor": 14.3}, {"step": "cyclo[CCCHCHCH]* → CCHCHCHC*", "times": "2", "rev-vdW-DF2": [-1.17, 0.49, 8.0, 8.8, 9.5], "r²SCAN+rVV10": [-1.2, 0.56, 7.2, 8.2, 8.9], "optB88-vdW": [0.48, 8.1, 8.9, 9.5], "RPBE": [-1.21, 0.55, 7.4, 8.3, 9.0], "bonds_at_the_saddle": "C–C 2.10 Å", "log10_prefactor": 13.2}, {"step": "CCHCHCC* → CHCC* + CHC*", "times": "4", "rev-vdW-DF2": [1.02, 1.66, -4.3, -1.4, 0.7], "r²SCAN+rVV10": [0.87, 1.53, -3.0, -0.3, 1.7], "optB88-vdW": [1.03, 1.71, -5.0, -1.9, 0.3], "RPBE": [1.35, 1.89, -6.9, -3.5, -1.1], "bonds_at_the_saddle": "C–C 2.17 Å", "log10_prefactor": 13.2}, {"step": "CHCC* → CCC* + H*", "times": "4", "rev-vdW-DF2": [-0.13, 0.68, 7.2, 8.2, 9.0], "r²SCAN+rVV10": [-0.19, 0.71, 6.8, 7.9, 8.7], "optB88-vdW": [-0.05, 0.75, 6.4, 7.6, 8.5], "RPBE": [-0.15, 0.69, 7.1, 8.1, 8.9], "bonds_at_the_saddle": "C–H 1.68 Å", "log10_prefactor": 14.2}, {"step": "1/7 Co2Al9(s) → 2/7 CoAl(s) + Al*", "reaction_energy_eV": {"rev-vdW-DF2": -0.38, "r²SCAN+rVV10": -0.4, "optB88-vdW": -0.4, "RPBE": -0.17}}, {"step": "CHC* → C2* + H*", "times": "2", "rev-vdW-DF2": [0.28, 1.3, 0.7, 2.9, 4.5], "r²SCAN+rVV10": [0.32, 1.34, 0.3, 2.6, 4.2], "optB88-vdW": [0.27, 1.33, 0.4, 2.6, 4.2], "RPBE": [0.35, 1.34, 0.2, 2.5, 4.1], "bonds_at_the_saddle": "C–H 1.62 Å", "log10_prefactor": 14.3}, {"step": "CHC* + C2* → CCHCC*", "times": "2", "rev-vdW-DF2": [-0.45, 0.74, 4.9, 6.3, 7.3], "r²SCAN+rVV10": [-0.42, 0.66, 5.7, 6.9, 7.8], "optB88-vdW": [-0.37, 0.85, 3.7, 5.3, 6.4], "RPBE": [-0.64, 0.68, 5.6, 6.8, 7.7], "bonds_at_the_saddle": "C–C 2.13 Å", "log10_prefactor": 12.8}, {"step": "2 H* → H2*, with no saddle by assumption", "times": "1/2", "note": "Many starts of H2* fell apart as they relaxed on the learned potential PET-MAD, so the simulation lets it split and rejoin with no saddle, beside any path that has one. DFT didn't test that.", "reaction_energy_eV": {"rev-vdW-DF2": 1.43, "r²SCAN+rVV10": 1.67, "optB88-vdW": 1.3, "RPBE": 1.2}}, {"step": "H2* → H2(g)", "times": "1/2", "rev-vdW-DF2": [0.04, 0.04, 11.6, 11.5, 11.4], "r²SCAN+rVV10": [0.04, 0.04, 11.7, 11.6, 11.5], "optB88-vdW": [0.05, 0.05, 11.5, 11.4, 11.3], "RPBE": [0.0, 0.0, 12.1, 11.9, 11.8], "log10_prefactor": 11.9}, {"step": "Co* → Co(s)", "note": "r²SCAN+rVV10's energy is left out, since the adatom's borrowed change with spin wouldn't cancel against the solid's own. That functional's simulation still uses it.", "reaction_energy_eV": {"rev-vdW-DF2": -0.96, "optB88-vdW": -0.91, "RPBE": -0.7}}, {"step": "Co(s) + Al* → CoAl(s)", "reaction_energy_eV": {"rev-vdW-DF2": -0.65, "r²SCAN+rVV10": -0.53, "optB88-vdW": -0.62, "RPBE": -0.77}}]}, {"dose": "AlH(CH3)2", "sum": "2/7 CoAl(s) + AlH(CH3)2(g) + 2 CCHCHCHC* + 2 CCHCC* + 4 CCC* + 9 H* → 1/7 Co2Al9(s) + 4 CCHCHCC* + 4 CH3CCH(g)", "steps": [{"step": "AlH(CH3)2(g) → AlH(CH3)2*", "rev-vdW-DF2": [-2.56, 0.0, 3.7, 4.8, 4.9], "r²SCAN+rVV10": [-2.85, 0.0, 2.7, 4.1, 4.8], "optB88-vdW": [-2.49, 0.0, 3.6, 4.7, 4.9], "RPBE": [-1.82, 0.0, 4.6, 5.0, 4.9]}, {"step": "AlH(CH3)2* → Al(CH3)2* + H*", "rev-vdW-DF2": [-0.03, 0.03, 13.0, 13.1, 13.1], "r²SCAN+rVV10": [0.01, 0.04, 13.0, 13.1, 13.1], "optB88-vdW": [-0.01, 0.04, 13.0, 13.1, 13.1], "RPBE": [-0.04, 0.02, 13.0, 13.1, 13.1], "bonds_at_the_saddle": "Al–H 2.33 Å", "log10_prefactor": 13.3}, {"step": "CCHCHCHC* → CCHCHCC* + H*", "times": "2", "rev-vdW-DF2": [0.36, 1.83, -4.7, -1.6, 0.6], "r²SCAN+rVV10": [0.25, 1.78, -4.2, -1.1, 1.0], "optB88-vdW": [0.44, 1.93, -5.7, -2.4, -0.1], "RPBE": [0.56, 2.08, -7.3, -3.7, -1.2], "bonds_at_the_saddle": "C–H 1.55 Å", "log10_prefactor": 14.5}, {"step": "Al(CH3)2* → Al(CH3)* + CH3*", "note": "Its lowest proposed path had no saddle. Any further barrier is the height of a pose on that path over the lowest one.", "rev-vdW-DF2": [-0.71, 0.0, 13.0, 12.8, 12.6], "r²SCAN+rVV10": [-0.95, 0.0, 13.0, 13.1, 13.1], "optB88-vdW": [-0.56, 0.0, 12.2, 12.0, 11.9], "RPBE": [-0.51, 0.0, 11.5, 11.5, 11.5], "log10_prefactor": 12.8}, {"step": "Al(CH3)* → Al* + CH3*", "rev-vdW-DF2": [0.53, 1.29, -1.5, 0.8, 2.4], "r²SCAN+rVV10": [0.5, 1.38, -2.5, 0.0, 1.7], "optB88-vdW": [0.64, 1.37, -2.4, 0.1, 1.8], "RPBE": [0.96, 1.66, -5.5, -2.5, -0.4], "bonds_at_the_saddle": "Al–C 2.38 Å", "log10_prefactor": 12.1}, {"step": "CH3* → CH2* + H*", "times": "2", "rev-vdW-DF2": [-0.11, 0.39, 9.9, 10.5, 10.9], "r²SCAN+rVV10": [-0.19, 0.43, 9.5, 10.2, 10.6], "optB88-vdW": [-0.01, 0.43, 9.4, 10.1, 10.6], "RPBE": [-0.02, 0.44, 9.4, 10.1, 10.5], "bonds_at_the_saddle": "C–H 1.72 Å", "log10_prefactor": 13.9}, {"step": "CH2* → CH* + H*", "times": "2", "rev-vdW-DF2": [-0.65, 0.05, 12.9, 12.9, 12.9], "r²SCAN+rVV10": [-0.65, 0.06, 12.8, 12.8, 12.9], "optB88-vdW": [-0.65, 0.06, 12.7, 12.8, 12.8], "RPBE": [-0.62, 0.06, 12.8, 12.8, 12.9], "bonds_at_the_saddle": "C–H 1.50 Å", "log10_prefactor": 13.3}, {"step": "CH* → C* + H*", "times": "2", "rev-vdW-DF2": [-0.14, 0.9, 4.3, 5.9, 6.9], "r²SCAN+rVV10": [-0.25, 0.85, 4.9, 6.3, 7.3], "optB88-vdW": [-0.1, 0.95, 3.8, 5.4, 6.6], "RPBE": [0.11, 1.14, 1.8, 3.8, 5.2], "bonds_at_the_saddle": "C–H 1.53 Å", "log10_prefactor": 13.8}, {"step": "CCHCC* + H* → CHCHCC*", "times": "2", "rev-vdW-DF2": [0.14, 0.69, 5.6, 6.9, 7.8], "r²SCAN+rVV10": [0.21, 0.77, 4.8, 6.3, 7.3], "optB88-vdW": [0.07, 0.71, 5.4, 6.8, 7.7], "RPBE": [0.07, 0.71, 5.4, 6.8, 7.7], "bonds_at_the_saddle": "C–H 1.60 Å", "log10_prefactor": 13.0}, {"step": "CHCHCC* + C* → CCHCHCC*", "times": "2", "rev-vdW-DF2": [-0.51, 1.13, 0.8, 2.9, 4.4], "r²SCAN+rVV10": [-0.36, 1.21, -0.1, 2.1, 3.7], "optB88-vdW": [-0.54, 1.15, 0.6, 2.7, 4.2], "RPBE": [-0.81, 1.08, 1.2, 3.3, 4.7], "bonds_at_the_saddle": "C–C 1.96 Å", "log10_prefactor": 12.8}, {"step": "CCC* + H* → CHCC*", "times": "4", "rev-vdW-DF2": [0.13, 0.81, 4.2, 5.8, 6.8], "r²SCAN+rVV10": [0.19, 0.9, 3.3, 5.0, 6.2], "optB88-vdW": [0.05, 0.8, 4.3, 5.9, 6.9], "RPBE": [0.15, 0.84, 4.0, 5.5, 6.6], "bonds_at_the_saddle": "C–H 1.68 Å", "log10_prefactor": 12.9}, {"step": "CHCC* + H* → CH2CC*", "times": "4", "rev-vdW-DF2": [-0.03, 0.8, 4.1, 5.7, 6.7], "r²SCAN+rVV10": [0.09, 0.86, 3.5, 5.1, 6.3], "optB88-vdW": [-0.1, 0.85, 3.6, 5.2, 6.3], "RPBE": [-0.39, 0.74, 4.8, 6.2, 7.2], "bonds_at_the_saddle": "C–H 1.62 Å", "log10_prefactor": 12.7}, {"step": "CH2CC* + H* → CH3CC*", "times": "4", "rev-vdW-DF2": [-0.12, 0.87, 3.2, 4.8, 5.9], "r²SCAN+rVV10": [-0.1, 0.9, 2.9, 4.5, 5.7], "optB88-vdW": [-0.16, 0.89, 3.1, 4.7, 5.8], "RPBE": [-0.19, 0.97, 2.2, 4.0, 5.2], "bonds_at_the_saddle": "C–H 1.59 Å", "log10_prefactor": 12.5}, {"step": "CH3CC* + H* → CH3CCH*", "times": "4", "rev-vdW-DF2": [-0.12, 0.87, 3.9, 5.5, 6.7], "r²SCAN+rVV10": [-0.15, 0.93, 3.2, 5.0, 6.2], "optB88-vdW": [-0.15, 0.88, 3.7, 5.4, 6.5], "RPBE": [-0.07, 0.88, 3.8, 5.5, 6.6], "bonds_at_the_saddle": "C–H 1.55 Å", "log10_prefactor": 13.2}, {"step": "CH3CCH* → CH3CCH(g)", "times": "4", "rev-vdW-DF2": [2.92, 2.92, -12.9, -7.6, -4.0], "r²SCAN+rVV10": [3.32, 3.32, -17.2, -11.2, -7.0], "optB88-vdW": [2.78, 2.78, -11.5, -6.4, -2.9], "RPBE": [1.99, 1.99, -3.0, 0.5, 3.0], "log10_prefactor": 18.0}, {"step": "2/7 CoAl(s) + Al* → 1/7 Co2Al9(s)", "reaction_energy_eV": {"rev-vdW-DF2": 0.38, "r²SCAN+rVV10": 0.4, "optB88-vdW": 0.4, "RPBE": 0.17}}]}]}, "competing_reactions": {"fastest_steps_of_each_reactant_and_ligand": {"CoCp2*": [{"step": "CoCp2* → Co(cyclo[CCHCHCHCH])(Cp)* + H*", "values": "as above"}, {"step": "CoCp2* → CoCp2(g)", "rev-vdW-DF2": [1.34, 1.34, 4.3, 6.8, 8.5], "r²SCAN+rVV10": [1.46, 1.46, 3.1, 5.8, 7.6], "optB88-vdW": [1.2, 1.2, 5.8, 8.0, 9.6], "RPBE": [-0.12, 0.0, 13.0, 13.1, 13.1], "log10_prefactor": 18.6}, {"step": "CoCp2* → Co(Cp)* + (Cp)*", "note": "Its top is the highest of several saddles.", "rev-vdW-DF2": [-1.5, 0.89, 2.9, 4.6, 5.7], "r²SCAN+rVV10": [-1.45, 0.97, 2.1, 3.9, 5.2], "optB88-vdW": [-1.52, 0.9, 2.9, 4.5, 5.7], "RPBE": [-1.29, 0.89, 3.0, 4.6, 5.8], "bonds_at_the_saddle": "Co–C 2.02 Å", "log10_prefactor": 12.4}], "AlH(CH3)2*": [{"step": "AlH(CH3)2* → Al(CH3)2* + H*", "values": "as above"}, {"step": "AlH(CH3)2* → AlH(CH3)* + CH3*", "note": "Its lowest proposed path had no saddle. Any further barrier is the height of a pose on that path over the lowest one.", "rev-vdW-DF2": [-0.62, 0.0, 13.0, 13.1, 13.0], "r²SCAN+rVV10": [-0.85, 0.0, 13.0, 13.1, 13.1], "optB88-vdW": [-0.47, 0.0, 12.2, 12.2, 12.2], "RPBE": [-0.44, 0.06, 11.5, 11.6, 11.7], "log10_prefactor": 13.1}, {"step": "AlH(CH3)2* → AlH(CH3)2(g)", "rev-vdW-DF2": [2.56, 2.56, -9.7, -5.1, -1.9], "r²SCAN+rVV10": [2.85, 2.85, -12.9, -7.7, -4.2], "optB88-vdW": [2.49, 2.49, -9.0, -4.5, -1.4], "RPBE": [1.82, 1.82, -1.8, 1.4, 3.6], "log10_prefactor": 17.3}], "(Cp)*": [{"step": "(Cp)* → cyclo[CCHCHCHCH]* + H*", "rev-vdW-DF2": [0.2, 0.78, 6.6, 7.9, 8.8], "r²SCAN+rVV10": [0.3, 0.87, 5.7, 7.1, 8.1], "optB88-vdW": [0.15, 0.74, 7.0, 8.2, 9.1], "RPBE": [0.2, 0.66, 7.9, 8.9, 9.7], "bonds_at_the_saddle": "C–H 1.69 Å", "log10_prefactor": 14.7}], "CH3*": [{"step": "CH3* → CH2* + H*", "values": "as above"}, {"step": "CH3* → CH3(g)", "rev-vdW-DF2": [2.3, 2.3, -7.2, -3.0, -0.2], "r²SCAN+rVV10": [2.32, 2.32, -7.3, -3.2, -0.3], "optB88-vdW": [2.18, 2.18, -5.8, -1.9, 0.8], "RPBE": [1.69, 1.69, -0.7, 2.3, 4.4], "log10_prefactor": 17.2}]}, "the_precursor_alone": {"about": "One dose and purge of the precursor on the clean face at 400 °C, in rev-vdW-DF2's simulation.", "gases_given_off_less_taken_up_per_nm2": {"H2(g)": 6.6, "CoCp2(g)": -2.2}, "left_on_each_nm2": {"CCHCHCC*": 4.3, "Co*": 0.29, "CCC*": 0.073}, "one_of_its_routes": "CoCp2(g) → Co(s) + 2 CCHCHCC* + 3 H2(g)", "steps": [{"step": "CoCp2(g) → CoCp2*", "values": "as above"}, {"step": "CoCp2* → Co(cyclo[CCHCHCHCH])(Cp)* + H*", "values": "as above"}, {"step": "Co(cyclo[CCHCHCHCH])(Cp)* → Co(Cp)* + cyclo[CCHCHCHCH]*", "values": "as above"}, {"step": "Co(Cp)* → Co(cyclo[CCHCHCHCH])* + H*", "values": "as above"}, {"step": "Co(cyclo[CCHCHCHCH])* → Co* + cyclo[CCHCHCHCH]*", "values": "as above"}, {"step": "cyclo[CCHCHCHCH]* → cyclo[CCCHCHCH]* + H*", "times": "2", "values": "as above"}, {"step": "cyclo[CCCHCHCH]* → CCHCHCHC*", "times": "2", "values": "as above"}, {"step": "CCHCHCHC* → CCHCHCC* + H*", "times": "2", "values": "as above"}, {"step": "2 H* → H2*, with no saddle by assumption", "times": "3", "values": "as above"}, {"step": "H2* → H2(g)", "times": "3", "values": "as above"}, {"step": "Co* → Co(s)", "values": "as above"}]}, "by_thermodynamics": {"about": "Each reactant's most favourable overall reaction by itself or with the film, whatever its rate, among the calculated solids and this network's gases, by rev-vdW-DF2's free energy at 300 °C.", "CoCp2": {"reaction": "CoCp2(g) → Co(s) + 15/2 C(s) + 5/2 CH4(g)", "electronic energy, and free energy at 200, 300 and 400 °C with each gas at 1 bar, in eV": {"rev-vdW-DF2": [-4.98, -5.65, -5.78, -5.89], "r²SCAN+rVV10": [-5.1, -5.76, -5.89, -6.0], "optB88-vdW": [-5.12, -5.78, -5.91, -6.03], "RPBE": [-3.95, -4.61, -4.74, -4.86]}, "agreement": "The functionals agree on the sign at 300 °C, where they differ by up to 1.17 eV, or 21% of its mean size."}, "AlH(CH3)2": {"reaction": "4/9 CoAl(s) + AlH(CH3)2(g) → 2/9 Co2Al5(s) + 1/12 Al4C3(s) + 7/4 CH4(g)", "electronic energy, and free energy at 200, 300 and 400 °C with each gas at 1 bar, in eV": {"rev-vdW-DF2": [-1.83, -1.82, -1.85, -1.86], "r²SCAN+rVV10": [-1.96, -1.96, -1.98, -2.0], "optB88-vdW": [-1.71, -1.71, -1.73, -1.74], "RPBE": [-1.72, -1.72, -1.74, -1.76]}, "agreement": "The functionals agree on the sign at 300 °C, where they differ by up to 0.25 eV, or 14% of its mean size."}}, "decomposition_in_the_gas": {"method": "Single points in Gaussian bases in our DFT code, on PBE0-D3(BJ) structures, for the single steps that a search with the learned potential OrbMol-v2 found likeliest. Saddles have transition-state theory's rates, and bonds that break without one a ceiling, from rejoining at every collision. The rates are for 10 Pa of the vapour in 100 Pa of N2, and are forward ones alone, so less is lost where the products rejoin. Surfaces, chains and routes of several steps aren't counted, and can be far faster. Against 5 measured rates of silanes' and aluminium alkyls' eliminations at high pressure, the rates were off by a mean factor of 18.1 in ωB97M-V, 19.8 in PBE0-D3(BJ) and 86.0 in r²SCAN-D4. As free-energy barriers, in ωB97M-V, 8 differences between them of over 0.2 eV (0.68 on average) were 29% off, and 100% had the right sign. So ωB97M-V missed our pass mark (tenfold, with differences under 50% off and 85% right in sign). No transition metal's rate was checked, nor the slowing at low pressure. These rates aren't in the simulation.", "CoCp2": {"fastest_at_400_°C": "CoCp2 → CoCp + Cp", "doubts": ["Some of these results are doubtful; see the notes after them."], "log10 of a ceiling on the calculated channels' forward rate per second at 200, 300 and 400 °C": {"ωB97M-V": [-18.3, -11.6, -6.9], "PBE0-D3(BJ)": [-18.1, -11.4, -6.7], "r²SCAN-D4": [-22.8, -15.3, -10.0], "ωB97M(2)": [-30.3, -21.5, -15.3], "CCSD(T)": [-26.1, -18.1, -12.4]}, "notes_on_the_results": {"doubts": ["ωB97M-V's energy of CoCp2 → CoCp + Cp is 71 kJ/mol below CCSD(T)'s 435 (both electronic), so the main value is unsure.", "The energy of CoCp2 → CoCp + Cp by ωB97M(2) lies 68 kJ/mol outside the other functionals' 361 to 404 (all electronic). Either side may be wrong."]}}, "AlH(CH3)2": {"fastest_at_400_°C": "AlH(CH3)2 → AlH(CH3) + CH3", "log10 of a ceiling on the calculated channels' forward rate per second at 200, 300 and 400 °C": {"ωB97M-V": [-20.9, -14.0, -9.5], "PBE0-D3(BJ)": [-19.9, -12.5, -7.8], "r²SCAN-D4": [-18.8, -11.5, -6.9], "ωB97M(2)": [-21.1, -13.9, -9.3], "CCSD(T)": [-20.2, -13.2, -8.7]}, "notes_on_the_results": {"doubts": ["The splitting of Al2H2(CH3)4 or Al3H3(CH3)6 isn't counted as decomposition. In ωB97M-V, under 0.1% of the formula units in 10 Pa are single AlH(CH3)2 at 100 °C, and 99.9% at 400 °C. The total lacks their reactions with each other, and the oligomers' own channels."]}}}}, "simulated_growth": {"about": "Simulated every 25 °C. Growth is the metal's atoms a nm² in the last cycle, and counts from 0.15. It's unlimited, as in chemical vapour deposition, if it's over 30 or if a dose of the precursor by itself still deposits over a quarter as much after 200 to 1,900 s of it, on the shared steps, which lack any traps or routes that this cycle's add. That deposit may then still be changing, by tenfold or more. What one reactant deposits otherwise is named at about that share, and etching is a net loss of the metal. Such rates assume an endless supply of gas. Self-limited growth needn't be saturated, since the cycle may clear the residues that stop a reactant by itself. A window is where growth is self-limited, the metal's share of the deposit is within 9 at.% of the film's, the precursor doesn't go on depositing with its residues, and no foreign solid is named. One is named only if it's favoured at the end of every dose (in unlimited growth, of the precursor's), among the elements and the incomplete set of compounds, nearly all binary, that were calculated. The face also has to hold over one atom a nm² of each of its foreign elements, even if only in whole ligands, so a solid may be favoured within a window too. Of several, the one that gains most for each of its atoms is named, though another may be more stable. All four functionals put every checked deposition from a halide, a carbonyl or RuO4 too far uphill, by about half of its enthalpy's mean size, so a lack of growth, or etching, may be false even where they agree.", "doubt": "The precursor's carbon has no sink in the model's main runs, so any that stays shuts the face, and limits the growth by assumption. A lack of deposition by the precursor alone, or a window's upper end, is therefore no sign that it's stable. In the other limit, if its carbon can also become graphite with no barrier, which may be too easy, the precursor alone first goes on depositing at 325 °C in rev-vdW-DF2. Only bare C atoms and chains become graphite, so any other fragments can jam the face, and delay that by over 100 K.", "rev-vdW-DF2": {"outcomes": {"50 to 650 °C": "no growth of CoAl, with solid C favoured"}, "°C": [100, 150, 200, 250, 300, 350, 400], "Co in a cycle": [0, 0, 0, 0, 0, 0, 0], "Al in a cycle": [0, 0.016, 0.84, 0, 0.0062, 0.019, 0.019], "Co from the precursor alone, with no sink for its carbon": [0.016, 0, 0, 0, 0, 0, 0], "Co from the precursor alone, if its residues can form solids, and its carbon graphite, with no barrier": [0.016, 0, 0, 0, 0.027, 1.4, 2.4], "still_changing_in_the_last_cycle": "150, 200, 325 to 450, 550 to 575 and 650 °C", "C left in broken ligands by its first dose": [10, 20, 22, 22, 22, 22, 22], "at_400_°C_where_the_cycles_give_no_growth": {"left_on_each_nm2": {"Al*": 14, "Al(CH3)*": 8.8, "CCHCHCC*": 4.4, "CCC*": 0.63}, "most_limiting_step": "The face is still slowly filling with C, of which the doses remove less than they bring."}}, "r²SCAN+rVV10": {"outcomes": {"50 to 200 °C": "no growth of CoAl, with solid C favoured", "225 to 275 °C": "the cycles deposit an excess of the co-reactant's metal, with solid C favoured", "300 to 650 °C": "no growth of CoAl, with solid C favoured"}, "°C": [100, 150, 200, 250, 300, 350, 400], "Co in a cycle": [0, 0, 0, 0, 0, 0, 0], "Al in a cycle": [0, 0.0076, 0.26, 5.6, 0.061, 0.016, 0.023], "Co from the precursor alone, with no sink for its carbon": [0, 0, 0, 0, 0, 0], "Co from the precursor alone, if its residues can form solids, and its carbon graphite, with no barrier": [0, 0, 0.61, 2.8, 26], "still_changing_in_the_last_cycle": "275 to 300, 400 to 475 and 600 to 625 °C", "C left in broken ligands by its first dose": [9.6, 20, 22, 22, 22, 22], "at_400_°C_where_the_cycles_give_no_growth": {"left_on_each_nm2": {"Al*": 14, "Al(CH3)*": 8.8, "CCHCHCC*": 4.3, "CCC*": 0.29}}}, "optB88-vdW": {"outcomes": {"50 to 650 °C": "no growth of CoAl, with solid C favoured"}, "°C": [100, 150, 200, 250, 300, 350, 400], "Co in a cycle": [0, 0, 0, 0, 0, 0, 0], "Al in a cycle": [0, 0, 0.28, 0.0077, 0.015, 0.02, 0.031], "Co from the precursor alone, with no sink for its carbon": [0.011, 0, 0, 0, 0, 0, 0], "Co from the precursor alone, if its residues can form solids, and its carbon graphite, with no barrier": [0.011, 0, 0, 0, 0, 0.26, 2.2], "still_changing_in_the_last_cycle": "150 to 225, 300 to 325, 425 to 450, 550 to 575 and 650 °C", "C left in broken ligands by its first dose": [9.6, 19, 22, 22, 22, 22, 22], "at_400_°C_where_the_cycles_give_no_growth": {"left_on_each_nm2": {"Al*": 14, "Al(CH3)*": 8.8, "CCHCHCC*": 4.4, "CCC*": 0.41}}}, "RPBE": {"outcomes": {"50 to 650 °C": "no growth of CoAl, with solid C favoured"}, "°C": [100, 150, 200, 250, 300, 350, 400], "Co in a cycle": [0, 0, 0, 0, 0, 0, 0], "Al in a cycle": [0, 0, 0, 0, 0, 0, 0], "Co from the precursor alone, with no sink for its carbon": [0, 0, 0, 0, 0, 0, 0], "Co from the precursor alone, if its residues can form solids, and its carbon graphite, with no barrier": [0, 0, 0, 0, 0, 0, 0.017], "C left in broken ligands by its first dose": [0.013, 0.024, 0.058, 0.11, 0.15, 0.2, 0.27], "at_400_°C_where_the_cycles_give_no_growth": {"left_on_each_nm2": {"Al*": 8.0, "Al(CH3)*": 6.9, "CCC*": 4.1, "CCHCHCC*": 0.61}, "most_limiting_step": "None was confirmed. Making Al(CH3)* → Al* + CH3* ten times faster both ways raises the growth a few cycles later from 4.5e-08 to 1.6e-07, the most of 1 tried that pile up no residue, but that gain fades. Over the last 20 of 200 more cycles the mean growth is 2.1e-08 with that haste, and 1.6e-08 without. No other step was followed so long."}}, "rev-vdW-DF2, if every adsorbate crowds every other": {"50 to 300 °C": "no growth of CoAl, with solid C favoured", "325 to 375 °C": "no growth of CoAl, with solid C favoured; the co-reactant by itself, from the clean face, goes on depositing its own metal", "400 to 650 °C": "the cycles deposit an excess of the co-reactant's metal, with solid C favoured; the co-reactant by itself, from the clean face, goes on depositing its own metal"}}, "one_simulated_cycle": {"about": "Cycle 100 of rev-vdW-DF2's simulation at 400 °C, on each nm². Only the largest amounts are given.", "doses": [{"dose": "CoCp2", "gases_given_off_less_taken_up": {}, "left_after_its_purge": {"Al*": 14, "Al(CH3)*": 8.8, "CCHCHCC*": 4.4, "CCC*": 0.63}, "change_in_solids": {}}, {"dose": "AlH(CH3)2", "gases_given_off_less_taken_up": {"CH3(g)": 0.035, "AlH(CH3)2(g)": -0.02, "H2(g)": 0.014}, "left_after_its_purge": {"Al*": 14, "Al(CH3)*": 8.8, "CCHCHCC*": 4.4, "CCC*": 0.63}, "change_in_solids": {}}]}, "simulated_window_up_to_400_°C": {"rev-vdW-DF2": "none", "r²SCAN+rVV10": "none", "optB88-vdW": "none", "RPBE": "none", "agreement": "No functional has one.", "rev-vdW-DF2, if every adsorbate crowds every other": "none"}}